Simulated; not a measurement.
{"formula": "LiVP2O7", "space_group": "P2_1", "property": "piezoelectric response", "method": {"name": "r²SCAN+U (U = 1 eV on V), from the Berry phases and stresses of strained cells, the Born charges and the vibrations at Γ, at 0 K, with those charges from Berry phases, and with the electronic permittivity in HSE06, in its magnetic order", "program": "dft", "known_error": "In our tests of r²SCAN on three crystals like wurtzite, d₃₃ was 2 to 20% from the measured one, and a soft crystal's coefficients, or those whose electrons' and atoms' parts largely cancel, can be much further off; none of those tests was on a magnet."}, "notes": ["Perturbation theory here doesn't take r²SCAN with spin, so the electronic permittivity, on which k² and g rest in part, is HSE06's. In our tests HSE06's electronic permittivity was 5% below the measured one in MnO, and 7 to 25% below PBEsol+U's in four oxides.", "The coefficients are the independent ones of one domain, in Voigt's notation, with x along a and y in the plane of a and b. e is for a held strain, and d for a free crystal. Both change sign in the inverted crystal.", "The remaining notes are on the crystal's structure and ground state.", "In our tests on oxides, the gap in r²SCAN with a U missed measured ones by 0.5 eV on average, and was about as often too wide as too narrow.", "r²SCAN+U can choose the wrong magnetic order, or give one to a crystal that really has none."], "caution": "Some of these results are doubtful; see the notes after them.", "structure": {"cell": {"a": 4.819, "b": 8.16, "c": 6.989, "beta": 108.83}, "sites": [["Li", "2a", 0.1733, 0, 0.1685], ["V", "2a", 0.2143, 0.359, 0.2275], ["P", "2a", 0.213, 0.0733, 0.5853], ["P", "2a", 0.4025, 0.6798, 0.0244], ["O", "2a", 0.0506, 0.5345, 0.3505], ["O", "2a", 0.1341, 0.1586, 0.3827], ["O", "2a", 0.1885, 0.8229, 0.9809], ["O", "2a", 0.2477, 0.516, 0.0072], ["O", "2a", 0.3898, 0.1819, 0.0999], ["O", "2a", 0.3997, 0.9216, 0.5888], ["O", "2a", 0.4058, 0.2064, 0.7439]], "relaxed_in": "r²SCAN+U (U = 1 eV on V)", "starting_structure": "a calculated one from the Materials Project"}, "values": {"largest_longitudinal_e_C_per_m2": 0.34, "largest_longitudinal_d_pC_per_N": 2.6, "largest_shear_d_pC_per_N": 3.5, "size_of_hydrostatic_d_pC_per_N": 4.1, "largest_longitudinal_g_mV_m_per_N": 46.9, "largest_thickness_coupling_k2_percent": 1.4, "largest_shear_thickness_coupling_k2_percent": 1.4, "largest_clamped_film_e31f_C_per_m2": 0.26, "largest_harvesting_figure_GPa": 1.3, "e_C_per_m2": {"e14": 0.03, "e16": 0.08, "e21": 0.24, "e22": 0.2, "e23": 0.31, "e25": 0.02, "e34": 0.22, "e36": -0.04}, "d_pC_per_N": {"d14": 0.7, "d16": 1.4, "d21": 1.1, "d22": 0.9, "d23": 2.1, "d25": 2.8, "d34": 3.5, "d36": 0.1}, "elastic_constants_GPa": {"C11": 155, "C12": 41.7, "C13": 48.0, "C22": 120, "C23": 52.4, "C33": 132, "C44": 64.6, "C55": 40.0, "C66": 67.4, "C15": -24.5, "C25": -23.3, "C35": -22.5, "C46": -13.5}}, "ground_state": {"method": "r²SCAN+U", "program": "dft", "energy_above_hull_meV_per_atom": 0, "magnetic_order": "ferromagnetic"}, "notes_on_the_results": {"notes": ["The longitudinal e is largest in size along (x, y, z) = (0.00, 0.67, 0.74), at +0.34 C/m². Of that, −0.16 comes from the electrons with the atoms held, and +0.50 from the atoms' shifts.", "A plate's most nearly longitudinal thickness vibration has a coupling k² of up to 1.4%, with the plate's normal along (x, y, z) = (0.29, 0.67, 0.69). Along it, the static permittivity with the cell held is 6.2, and the stiffness against stretching is 126 GPa. A shear thickness vibration's k² is up to 1.4%, with the normal along (x, y, z) = (0.11, 0.00, 0.99). Its motion is along (x, y, z) = (0.00, 1.00, 0.00), with an e of 0.22 C/m² in size and a stiffness at zero field of 61.7 GPa. The static permittivity along that normal is 6.3.", "In a film that its substrate holds in the plane, the transverse coefficient e₃₁,f, which is the charge on its faces for a stretch in the plane, is up to 0.26 C/m² in size, with the film's normal along b. With that normal, e₃₁,f is +0.26 C/m² for a stretch along (x, y, z) = (0.54, 0.00, 0.84), against +0.14 for one across that. Of the +0.26, −0.12 comes from the electrons with the atoms held, and +0.38 from the atoms' shifts, to which the vibration at 404 cm⁻¹ (57% O and 39% V, by kinetic energy) gives +0.19. The harvesting figure e₃₁,f²/ε is up to 1.3 GPa, with the normal along b, where the film's relative permittivity is 6.0.", "In size, the largest longitudinal d is 2.6 pC/N, along (x, y, z) = (0.33, 0.62, 0.71). The largest voltage coefficient g of a plate with electrodes on its faces, which is d over the free crystal's permittivity, both along its normal, is 46.9 mV m/N, along (x, y, z) = (0.29, 0.64, 0.72). The largest shear coefficient of any cut is 3.5 pC/N in size, with the field along (x, y, z) = (0.18, 0.00, 0.98), and the shear in a plane that contains the field. The hydrostatic coefficient, which is the polarisation that an equal pressure on all sides gives, is 4.1 pC/N in size. For a field along the polar axis, in whichever sense gives the larger result, the least of the three principal strain coefficients is 0.1 pC/N. That is no further from zero than its error of 0.8 pC/N, so its sign isn't settled.", "For comparison, the crystal was relaxed again and calculated wholly in PBEsol, with a U of 2.4 eV on V. Its volume there is 0.5% larger. Its gap on the k-mesh is then 1.67 eV. That gives a largest longitudinal e of 0.35 C/m² and d of 2.8 pC/N. That relaxation, and any run in PBEsol with phonons or Berry phases, count in this record's times, but not in its values."]}, "run_times": {"this_property": ["r²SCAN+U finite-difference Γ-point phonons with their ground state (22 atoms, 60 k-points, spin-polarised): 56 min on 16 vCPUs (AMD EPYC).", "r²SCAN+U single point with Berry-phase polarisation, 76 runs (22 atoms, spin-polarised): from 23 s to 75 s (both of those: 120 k-points) on 16 vCPUs, summing to 45 min.", "HSE06 single point (22 atoms, 20 k-points, spin-polarised): 3.8 min on 16 vCPUs (AMD EPYC).", "HSE06 DFPT permittivity and Born charges with their ground state (22 atoms, 20 k-points, further k-points of its own for the field's response, spin-polarised): 5.1 min on 32 vCPUs (AMD EPYC).", "PBEsol+U single point, 4 runs (22 atoms, spin-polarised): from 11 s (20 k-points, light settings) to 24 s (40 k-points) on 4 vCPUs (AMD EPYC), summing to 64 s.", "PBEsol+U single point (22 atoms, 144 k-points, spin-polarised): 24 s on 16 vCPUs (AMD EPYC).", "PBEsol+U search for the lowest filling of the orbitals, 2 runs (22 atoms, 12 k-points, spin-polarised, light settings): 11 to 90 s each on 4 vCPUs.", "PBEsol+U relaxation (22 atoms, 40 k-points, spin-polarised, 6 steps): 18 s on 16 vCPUs (AMD EPYC).", "PBEsol+U single point with band energies, 3 runs (22 atoms, 144 k-points, spin-polarised): from 25 s (bands at 11 k-points) to 41 s (bands at 110 k-points) on 16 vCPUs (AMD EPYC), summing to 95 s.", "PBEsol+U DFPT Γ-point phonons, permittivity and Born charges with their ground state (22 atoms, 60 k-points, further k-points of its own for the field's response, spin-polarised): 3.8 min on 16 vCPUs (Intel Xeon).", "PBEsol+U single point with Berry-phase polarisation, 9 runs (22 atoms, 140 k-points, spin-polarised): 21 to 37 s each on 16 vCPUs, summing to 4.2 min.", "Together these used 34 vCPU-hours."]}}